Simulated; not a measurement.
{"formula": "CsCuRhBr6", "space_group": "C2", "property": "effective masses", "method": {"name": "r²SCAN+rVV10 without spin–orbit coupling or phonons, as the bare bands' conductivity masses, averaged over each edge's carriers at 300 K", "program": "The DFT code and BoltzTraP2 26.3.1"}, "notes": ["A carrier's mass is the harmonic mean over directions.", "The distance to the next band is the least at one k-point, among the states within 0.1 eV of the edge.", "A density-of-states mass is that of one band with both spins which would hold as many carriers.", "The moments are held in their order, which a real crystal may have lost at 300 K. Another order, even of nearly the same energy, can halve or double a heavy mass.", "Coordinates of k are in the reciprocal axes of the conventional cell.", "The remaining notes are on the crystal's structure and ground state.", "r²SCAN binds monovalent Cu in halides too weakly against divalent Cu and the metal, by 0.3 to 0.5 eV for each Cu atom in our tests against measurement. So it makes the real CuCl, CuBr and CuI unstable, and halides with less Cu too stable.", "Without a U, the gap in r²SCAN+rVV10 of a compound with moments on an open d shell can be several times too narrow.", "r²SCAN+rVV10 can choose the wrong magnetic order, or give one to a crystal that really has none."], "caution": "Some of these results are doubtful; see the notes after them.", "values": {"electron_mass_mₑ": 9.4, "electron_masses_by_direction_mₑ": {"at 12° from the normal to the bc plane": 6.1, "at 12° from c": 9.9, "along b": 18}, "electron_density_of_states_mass_mₑ": 5.6, "effective_density_of_conduction_states_at_300_K_per_cm3": 3.3e+20, "conduction_bottom_at": "near k = (0.38, 0, 0.38)", "distance_to_the_next_conduction_band_of_its_spin_eV": 1.25, "distance_to_the_conduction_bottom_of_the_other_spin_eV": 1.3, "hole_mass_mₑ": 14, "hole_masses_by_direction_mₑ": {"at 15° from a": 8.6, "along b": 13, "at 15° from the normal to the ab plane": 39}, "hole_density_of_states_mass_mₑ": 8.3, "effective_density_of_valence_states_at_300_K_per_cm3": 6e+20, "valence_top_at": "Γ", "distance_to_the_next_valence_band_of_its_spin_eV": 0.21, "distance_to_the_valence_top_of_the_other_spin_eV": 0.23}, "structure": {"cell": {"a": 6.423, "b": 11.398, "c": 8.174, "beta": 90.47}, "sites": [["Cs", "2a", 0, 0, 0], ["Cu", "2b", 0, 0.66, 0.5], ["Rh", "2b", 0, 0.3219, 0.5], ["Br", "4c", 0.147, 0.4791, 0.3286], ["Br", "4c", 0.1844, 0.1698, 0.3355], ["Br", "4c", 0.1931, 0.8102, 0.3126]], "relaxed_in": "r²SCAN+rVV10", "starting_structure": "a calculated one from the Alexandria database"}, "ground_state": {"method": "r²SCAN+rVV10", "program": "dft", "energy_above_hull_meV_per_atom": 83, "magnetic_order": "ferromagnetic", "kind_of_order_is_decided_in_this_method": false}, "notes_on_the_results": {"notes": ["The gap of these bands, 0.38 eV, is well under HSE06's, 1.80, but HSE06 can overstate the gaps of such compounds, so either may be the nearer.", "The remaining notes are on the crystal's structure and ground state.", "The crystal's relaxation began in space group P312 with 9 atoms in the primitive cell, and didn't keep that symmetry.", "The magnetic order is undecided, since the lowest states are too close to rank with confidence."], "on_the_method": {"known_error": "We have no test on magnets or on bands as narrow as its electrons' and holes', whose masses depend strongly on the functional, and whose real carriers often hop as small polarons."}}, "run_times": {"this_property": ["r²SCAN+rVV10 single point with band energies, 5 runs (9 atoms, 144 k-points, spin-polarised): from 22 s (bands at 1 k-point) to 92 s (bands at 320 k-points) on 16 vCPUs (Intel Xeon), summing to 4.3 min.", "BoltzTraP2, band interpolation and Boltzmann transport (9 atoms, 7 bands, 312 irreducible k-points): 5 s on 4 vCPUs (Intel Xeon).", "Together these used 70 vCPU-minutes."]}}